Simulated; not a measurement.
{"formula": "InTeSe3", "space_group": "P2_1/m", "property": "Seebeck coefficient against doping and temperature", "of": {"carriers": "electrons"}, "method": {"name": "Boltzmann equation at a constant relaxation time, on r²SCAN's bands with spin–orbit coupling and without rVV10", "program": "The DFT code and BoltzTraP2 26.3.1", "known_error": "In our tests on six undoped semimetals at 300 K, it had the wrong sign in four, and missed the measured coefficients by 9 to 177 μV/K. In later tests with the DFT code on ScAs and WSi₂, whose bands overlap by over 1 eV, it had the right signs, and missed their small coefficients by up to 7 μV/K. Our only test on a doped crystal whose bands overlap by over 0.1 eV in r²SCAN was Cu₃SbSe₄, which is really a semiconductor, and there it missed measured coefficients by up to 340 μV/K. Our checks add no k-points between the lines that a note describes, so a value can occasionally be off by several times what they show, above all where many bands cross near an edge, as in a supercell."}, "notes": ["Each mass is that of one parabolic band with as many electrons and the same conductivity or Seebeck coefficient. Those are of the electrons alone, and count the undoped crystal's own among them.", "While one sign of carrier conducts, the coefficient depends on how the relaxation time changes with energy, and not on its length. The second set of values has scattering in proportion to the density of states, which in doped crystals missed measurements by more, nearly always falling short, and sometimes had the wrong sign. Among undoped semimetals it had the measured sign in CoSi, NbP, NbAs, TaAs and ScAs, but on r²SCAN's bands not in Fe₂VAl.", "Doping only moves the Fermi level in the static crystal's bands, which is crude at 10²¹ per cm³. Phonon drag and polarons are left out, and whether the crystal can be so doped or so heated isn't calculated."], "caution": "Some of these results are doubtful; see the notes after them.", "values": {"net_doping_per_cm3": [1e+18, 1e+19, 1e+20, 1e+21], "seebeck_coefficient_microvolt_per_K": {"300 K": [4, 3, 2, -6], "600 K": [12, 12, 8, -12], "900 K": [19, 19, 14, -16]}, "seebeck_coefficient_with_scattering_by_density_of_states_microvolt_per_K": {"300 K": [-9, -8, -6, -2], "600 K": [-13, -13, -12, -4], "900 K": [-18, -18, -17, -5]}, "seebeck_coefficient_by_axis_microvolt_per_K": {"best conducting": {"300 K": [0, 0, 0, -5], "600 K": [2, 2, 0, -11], "900 K": [2, 1, -1, -14]}, "second": {"300 K": [7, 7, 6, 2], "600 K": [19, 19, 17, 2], "900 K": [33, 33, 30, -4]}, "third": {"300 K": [130, 126, 78, -52], "600 K": [201, 200, 187, -86], "900 K": [204, 204, 197, -88]}}, "conductivity_over_relaxation_time_1e18_per_ohm_m_s": {"300 K": [30, 30, 30, 34], "600 K": [31, 31, 31, 34], "900 K": [33, 33, 32, 34]}, "conductivity_over_relaxation_time_by_axis_1e18_per_ohm_m_s": {"best conducting": {"300 K": [74, 74, 74, 87], "600 K": [75, 75, 75, 86], "900 K": [77, 77, 77, 86]}, "second": {"300 K": [15, 15, 15, 12], "600 K": [16, 15, 15, 12], "900 K": [16, 16, 15, 13]}, "third": {"300 K": [1.5, 1.4, 1.1, 3.0], "600 K": [3.4, 3.4, 2.6, 3.4], "900 K": [6.0, 5.9, 5.0, 4.3]}}, "undoped_seebeck_coefficient_microvolt_per_K": {"300 K": 4, "600 K": 12, "900 K": 19}, "undoped_seebeck_coefficient_with_scattering_by_density_of_states_microvolt_per_K": {"300 K": -9, "600 K": -13, "900 K": -18}, "undoped_seebeck_coefficient_by_axis_microvolt_per_K": {"best conducting": {"300 K": 0, "600 K": 2, "900 K": 2}, "second": {"300 K": 7, "600 K": 19, "900 K": 33}, "third": {"300 K": 130, "600 K": 201, "900 K": 204}}, "undoped_conductivity_over_relaxation_time_1e18_per_ohm_m_s": {"300 K": 30, "600 K": 31, "900 K": 33}, "undoped_conductivity_over_relaxation_time_by_axis_1e18_per_ohm_m_s": {"best conducting": {"300 K": 74, "600 K": 75, "900 K": 77}, "second": {"300 K": 15, "600 K": 16, "900 K": 16}, "third": {"300 K": 1.5, "600 K": 3.5, "900 K": 6.0}}, "undoped_carriers_of_each_sign_per_cm3": {"300 K": 2.4e+20, "600 K": 2.7e+20, "900 K": 3.3e+20}, "fermi_level_above_the_conduction_band_bottom_eV": {"300 K": [0.25, 0.26, 0.28, 0.54], "600 K": [0.26, 0.26, 0.29, 0.54], "900 K": [0.27, 0.28, 0.3, 0.53]}, "conductivity_mass_in_electron_masses": {"300 K": [0.41, 0.42, 0.44, 0.83], "600 K": [0.45, 0.45, 0.48, 0.85], "900 K": [0.52, 0.52, 0.54, 0.88]}, "seebeck_mass_in_electron_masses": {"300 K": [0.36, 0.36, 0.37, 0.22], "600 K": [0.39, 0.39, 0.4, 0.31], "900 K": [0.41, 0.41, 0.41, 0.36]}, "highest_power_factor_over_relaxation_time_1e10_W_per_m_K2_s": {"300 K": 0.25, "600 K": 0.51, "900 K": 0.87}, "doping_at_that_power_factor_per_cm3": {"300 K": 7e+20, "600 K": 1e+21, "900 K": 1e+21}, "seebeck_coefficient_at_that_power_factor_microvolt_per_K": {"300 K": -9, "600 K": -12, "900 K": -16}, "overlap_of_these_bands_eV": 0.44}, "structure": {"cell": {"a": 6.949, "b": 3.885, "c": 10.322, "beta": 92}, "sites": [["In", "2e", 0.2238, 0.25, 0.0188], ["Te", "2e", 0.3395, 0.25, 0.6468], ["Se", "2e", -0.0731, 0.25, 0.8403], ["Se", "2e", 0.5812, 0.25, 0.142], ["Se", "2e", 0.7505, 0.25, 0.5205]], "relaxed_in": "r²SCAN+rVV10", "starting_structure": "a calculated one from the Alexandria database"}, "ground_state": {"method": "r²SCAN+rVV10", "program": "dft", "energy_above_hull_meV_per_atom": 63, "magnetic_order": "none"}, "notes_on_the_results": {"notes": ["The undoped crystal's own electrons and holes change the coefficient by 10 μV/K or more up to 10²⁰ per cm³ at 300 K, up to 10²⁰ at 600 K and up to 10²¹ at 900 K, and the second set's often at heavier doping and lower temperature too. Those values, of which some even have their sign reversed, hang on the overlap, and on giving electrons and holes the same relaxation time. r²SCAN can close a real gap. HSE06 gives these bands no gap.", "The bands have an overlap of 0.44 eV, against an overlap of 0.46 eV without spin–orbit coupling. A narrow gap or an overlap can change much with the method, and these results with it.", "Within 0.3 eV of their bottom, the conduction bands have minima at the zone-boundary point k = (0.5, 0.5, 0) (one valley). Here k is in the reciprocal axes of the conventional cell. Valleys with a barrier of under 15 meV between them count as one. Where two bands cross, the interpolation can make the crossing look like a valley.", "The sums count the calculated bands' states within 1.2 eV of the band edges, with BoltzTraP2's limit on the Fermi function's argument (fd._FD_XMAX) set to 60. For the second set, our script finds the mean squared velocity at each energy in bins of 0.005 meV, on up to eight randomly shifted k-meshes.", "BoltzTraP2 interpolated the bands from 1,514 k-points that symmetry leaves distinct, and misses further points near the edges by about 2 meV. The crystal's lattice planes lie up to 10.3 Å apart, so each k-point near a band edge was put on a line of 12 across the zone, at right angles to those planes. As a check, the sums were repeated with lines of half as many, and with a Fourier series that is smoother from one line to the next, and on a coarser mesh of the interpolated bands, each time with other random shifts. That changes the given tables of Seebeck coefficients and conductivities by 1% or less, with a coefficient's size taken as at least 86 μV/K and at most 500.", "If the real crystal has a gap, even HSE06 may leave it too narrow or closed, since the structure was relaxed without one, which can move the bonds that set it.", "The undoped values hang on the overlap, and the coefficient above all on the assumption that electrons and holes have the same relaxation time. At 300, 600 and 900 K the two sets disagree even in its sign, so the bands alone don't settle it.", "The values without an axis are for grains of all orientations side by side. In so low a symmetry the axes are the conductivity's principal ones, which are found anew at each doping and temperature. It can conduct under 5% as well along the third as it does at best, so the coefficient there is of little use, and a few carriers of the other sign can set it.", "The highest power factor is sought among the dopings of 10¹⁷ to 10²¹ per cm³ that give the coefficient the carriers' own sign, and leave the Fermi level within 0.5 eV of the overlap. At 600 and 900 K it is still rising at one of those limits. At 300, 600 and 900 K its coefficient is under 100 μV/K in size, so the carriers' own conduction of heat would leave a poor thermoelectric.", "The remaining notes are on the crystal's structure and ground state.", "The crystal's relaxation moved far from the starting structure."]}, "run_times": {"this_property": ["r²SCAN single point (10 atoms, 36 k-points): 10 s on 4 vCPUs (AMD EPYC).", "r²SCAN single point (10 atoms, 336 k-points): 14 s on 16 vCPUs (AMD EPYC).", "r²SCAN single point with band energies, 3 runs (10 atoms, 168 k-points): from 9 s (bands at 20 k-points) to 17 s (bands at 252 k-points) on 16 vCPUs (AMD EPYC), summing to 38 s.", "r²SCAN+SOC single point with band energies, 4 runs (10 atoms, 192 k-points): from 39 s (bands at 45 k-points) to 99 s (bands at 251 k-points) on 16 vCPUs (AMD EPYC), summing to 5.0 min.", "r²SCAN+SOC single point with band energies, 4 runs (10 atoms, 192 k-points): from 2.1 min (bands at 191 k-points) to 4.8 min (bands at 192 k-points) on 16 vCPUs (Intel Xeon), summing to 13 min.", "BoltzTraP2, band interpolation and Boltzmann transport, 4 runs (10 atoms, 12 bands): from 61 s to 2.2 min (both of those: 1,514 irreducible k-points) on 4 vCPUs (AMD EPYC), summing to 6.0 min.", "BoltzTraP2, band interpolation and search for valleys (10 atoms, 12 bands, 754 irreducible k-points): 18 s on 4 vCPUs (Intel Xeon).", "Together these used 5.4 vCPU-hours."]}}